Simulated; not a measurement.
{"formula": "Cs3EuP2S8", "space_group": "P2_1", "property": "electric field gradients and quadrupole couplings", "method": {"name": "r²SCAN+rVV10", "program": "dft", "known_error": "In our tests on 74 crystals, none a known magnet or with a U, 83 quadrupole couplings lay typically 10% from the measured ones, but small ones can be far off, and in four salts with nearly degenerate d orbitals Fe's Mössbauer splittings were mostly 1.6 to 3 times too large."}, "notes": ["The gradients are for atoms at rest. Vzz is the tensor's principal value of largest size. A coupling is the size of eQVzz/h, for the isotope's tabulated quadrupole moment Q (Stone, IAEA, INDC(NDS)-0833, 2021). A site's number counts its element's sites in the structure's order.", "Spin–orbit coupling is left out, which can move the gradients at and beside Eu. In our tests it moved some heavy elements' by next to nothing, and Bi's in Bi₂Se₃ by over half.", "The gradients are those of the magnetic state, whose order, uneven filling of the orbitals or slight distortion can give a site a gradient or an asymmetry that the structure's symmetry forbids. Where it makes a site's atoms differ, the largest is given. An NQR line leaves out the hyperfine field of that order, which would split it.", "The remaining notes are on the crystal's structure and ground state.", "r²SCAN can make the volume of a compound of divalent Eu 5% too small."], "caution": "The crystal's structure or ground state is in some doubt; see the notes after the results.", "structure": {"cell": {"a": 10.003, "b": 6.873, "c": 11.638, "beta": 90.5}, "sites": [["Cs", "2a", 0.0988, 0.002, 0.3419], ["Cs", "2a", 0.1351, 0.5083, 0.0815], ["Cs", "2a", 0.3473, 0.5, 0.5557], ["Eu", "2a", 0.399, 0.985, 0.8498], ["P", "2a", 0.1373, 0.0051, 0.6916], ["P", "2a", 0.4053, 0.0254, 0.1588], ["S", "2a", 0.0419, 0.5072, 0.3878], ["S", "2a", 0.1574, 0.7643, 0.7953], ["S", "2a", 0.1669, 0.2442, 0.7944], ["S", "2a", 0.2385, 0.0106, 0.057], ["S", "2a", 0.3025, -0.0021, 0.589], ["S", "2a", 0.3975, 0.2583, 0.268], ["S", "2a", 0.4211, 0.7733, 0.2512], ["S", "2a", 0.4364, 0.5756, 0.9476]], "relaxed_in": "r²SCAN+rVV10", "starting_structure": "a guess, made by putting other elements into another crystal's structure, and relaxing or resizing it with learned potentials"}, "values": {"sites": {"Cs1": {"Vzz_1e21_V_per_m2": 2.04, "asymmetry": 0.68, "isotope": "133Cs", "quadrupole_coupling_size_MHz": 0.169, "highest_NQR_line_MHz": 0.035}, "Cs2": {"Vzz_1e21_V_per_m2": 3.87, "asymmetry": 0.34, "isotope": "133Cs", "quadrupole_coupling_size_MHz": 0.321, "highest_NQR_line_MHz": 0.068}, "Cs3": {"Vzz_1e21_V_per_m2": -7.41, "asymmetry": 0.66, "isotope": "133Cs", "quadrupole_coupling_size_MHz": 0.615, "highest_NQR_line_MHz": 0.126}, "Eu": {"Vzz_1e21_V_per_m2": null}, "P1": {"Vzz_1e21_V_per_m2": -1.2, "asymmetry": 0.1}, "P2": {"Vzz_1e21_V_per_m2": 0.49, "asymmetry": 0.7}, "S1": {"Vzz_1e21_V_per_m2": 18.6, "asymmetry": 0.1, "Vzz_axis": "towards a neighbouring P", "isotope": "33S", "quadrupole_coupling_size_MHz": 31.1, "highest_NQR_line_MHz": 15.6}, "S2": {"Vzz_1e21_V_per_m2": 16.0, "asymmetry": 0.18, "Vzz_axis": "towards a neighbouring P", "isotope": "33S", "quadrupole_coupling_size_MHz": 26.9, "highest_NQR_line_MHz": 13.5}, "S3": {"Vzz_1e21_V_per_m2": 16.2, "asymmetry": 0.18, "Vzz_axis": "towards a neighbouring P", "isotope": "33S", "quadrupole_coupling_size_MHz": 27.3, "highest_NQR_line_MHz": 13.7}, "S4": {"Vzz_1e21_V_per_m2": 17.6, "asymmetry": 0.08, "Vzz_axis": "towards a neighbouring P", "isotope": "33S", "quadrupole_coupling_size_MHz": 29.5, "highest_NQR_line_MHz": 14.7}, "S5": {"Vzz_1e21_V_per_m2": 17.1, "asymmetry": 0.33, "Vzz_axis": "towards a neighbouring P", "isotope": "33S", "quadrupole_coupling_size_MHz": 28.7, "highest_NQR_line_MHz": 14.6}, "S6": {"Vzz_1e21_V_per_m2": 17.7, "asymmetry": 0.09, "Vzz_axis": "towards a neighbouring P", "isotope": "33S", "quadrupole_coupling_size_MHz": 29.6, "highest_NQR_line_MHz": 14.8}, "S7": {"Vzz_1e21_V_per_m2": 18.0, "asymmetry": 0.06, "Vzz_axis": "towards a neighbouring P", "isotope": "33S", "quadrupole_coupling_size_MHz": 30.1, "highest_NQR_line_MHz": 15.1}, "S8": {"Vzz_1e21_V_per_m2": 17.0, "asymmetry": 0.22, "Vzz_axis": "towards a neighbouring P", "isotope": "33S", "quadrupole_coupling_size_MHz": 28.6, "highest_NQR_line_MHz": 14.4}}}, "ground_state": {"method": "r²SCAN+rVV10", "program": "dft", "energy_above_hull_meV_per_atom": 0, "magnetic_order": "ferromagnetic", "kind_of_order_is_decided_in_this_method": false}, "notes_on_the_results": {"notes": ["In 10²¹ V/m², Vzz comes out as −6.64 (asymmetry 0.37) at Eu. That isn't given as a value, since the f shell isn't half full, and this calculation can't be relied on for which of its orbitals are filled.", "By Löwdin's projections, S1's p orbital along the axis of Vzz holds 1.18 electrons, and the two across it 1.70 each on average; S6's p orbital along the axis of Vzz holds 1.19 electrons, and the two across it 1.69 each on average; S7's p orbital along the axis of Vzz holds 1.19 electrons, and the two across it 1.69 each on average. These counts move charge from anions to cations, so they compare only between sites with like neighbours, and to about 0.03 electron. In our tests such counts followed large changes of a gradient, but not always those of about 10%.", "At Cs1, Cs2, Cs3, P1 and P2, a coarser mesh of k-points may change the gradient by up to a quarter, or by 0.04 × 10²¹ V/m² where it is small.", "The remaining notes are on the crystal's structure and ground state.", "The magnetic order is undecided, since the lowest states are too close to rank with confidence.", "The ground state's Fermi level lies about 0.2 eV below a gap of about 2.5 eV, with 2 holes between them for every 28 atoms. r²SCAN puts europium's filled 4f states too high, which often closes a gap, and then makes its magnetic order unreliable. In that functional the crystal's electrons nearly fill whole bands, so the real one may well be a semiconductor.", "r²SCAN+rVV10 can choose the wrong magnetic order in a metal."]}, "run_times": {"this_property": ["r²SCAN+rVV10 single point with electric field gradients, 2 runs (28 atoms, spin-polarised): 7.4 min (72 k-points) and 11 min (144 k-points) on 16 vCPUs (Intel Xeon).", "r²SCAN+rVV10 single point (28 atoms, 128 k-points, spin-polarised): 9.3 min on 16 vCPUs (Intel Xeon).", "Together these used 7.4 vCPU-hours."]}}